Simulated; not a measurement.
{"formula": "CoGa3", "space_group": "P4_2/mnm", "property": "a structure, formation energy and energy above competing phases from up to four learned potentials", "method": {"name": "a look by learned potentials, starting from the crystal as relaxed in r²SCAN", "program": "UPET 0.3.1; MACE 0.3.16; ASE 3.30", "run_in": "the learned potential PET-OMATPES", "as_run": ["Learned potentials relaxed the crystal again, with its symmetry kept, so the structure and all values here come from their relaxations and not from DFT's. They give no moments and no gap. This is PET-OMATPES's structure."], "in_general": "Up to four learned potentials, and not DFT, relax the crystal, its elements and its likeliest competing phases: PET-MAD 1.6 and PET-OMATPES, which learned r²SCAN, and PET-OMat and MACE-MPA-0, which learned PBE. The first that suits it gives the values. None has dispersion or tells magnetic orders apart. For nine in ten dense, nonmagnetic crystals, volume was within 1% of r²SCAN's, and energy above competing phases within 25 meV per atom. ASE relaxes each structure, and our own scripts compare their energies. A gas is taken as a solid, with a fixed correction to r²SCAN's gas in the potentials that learned that functional.", "caveats": ["In our tests against r²SCAN, PET-OMATPES's formation energies were typically 0.1 eV too low for each Co (with a scatter of 0.1)."]}, "notes": ["potential | learned from | space group | volume (Å³ per atom) | formation energy (eV per atom) | height above the lowest mixture (meV per atom)", "In our tests against r²SCAN, PET-OMATPES's formation energies were typically 0.1 eV too low for each Co (with a scatter of 0.1).", "Fixed settings of the potentials' relaxations of a crystal and its competing phases, unless a run says otherwise: BFGS moves the atoms and the cell together, in steps of up to 0.15 Å, until the forces are under 0.003 eV/Å or ten energies in a row lie within 0.04 meV per atom. It stops after 300 steps, or fewer in a cell of over 20 atoms, and has then settled only if its energy moved by under 2 meV per atom in the last fifth of those steps."], "caution": "Some of these results are doubtful; see the notes after them.", "structure": {"cell": {"a": 6.179, "c": 6.404}, "sites": [["Co", "4f", 0.1561, 0.1561, 0], ["Ga", "4c", 0, 0.5, 0], ["Ga", "8j", 0.3481, 0.3481, 0.2578]], "relaxed_in": "r²SCAN", "starting_structure": "a measured one from the Crystallography Open Database"}, "values": {"volume_in_a_learned_potential_at_its_own_relaxed_structure_in_Å³_per_atom": 15.31, "formation_energy_in_a_learned_potential_at_its_own_relaxed_structures_in_eV_per_atom": -0.205, "energy_above_competing_phases_in_a_learned_potential_at_its_own_relaxed_structures_in_meV_per_atom": -21}, "notes_on_the_results": {"notes": ["Learned potentials relaxed the crystal again, with its symmetry kept, so the structure and all values here come from their relaxations and not from DFT's. They give no moments and no gap. This is PET-OMATPES's structure.", "Relaxed CoGa₃: space group P4_2/mnm, 16 atoms in the primitive cell, 15.31 Å³ per atom, 7.27 g/cm³", "{\"group\": \"P4_2/mnm\", \"cell\": {\"a\": 6.173, \"c\": 6.427}, \"sites\": [[\"Co\", \"4f\", 0.1562, 0.1562, 0], [\"Ga\", \"4c\", 0, 0.5, 0], [\"Ga\", \"8j\", 0.3482, 0.3482, 0.2577]]}", "Neighbours: Co has 8 Ga (2 at 2.33, 2 at 2.36 and 4 at 2.46 Å) and 1 Co at 2.73 Å. Ga1 has 2 Co at 2.33 Å (180° apart) and 8 Ga (4 at 2.81 and 4 at 2.87 Å). Ga2 has 3 Co (1 at 2.36 and 2 at 2.46 Å) and 5 Ga (1 at 2.65, 2 at 2.81 and 2 at 2.87 Å).", "PET-OMATPES | r²SCAN | P4_2/mnm | 15.31 | −0.205 | −21", "PET-OMat | PBE | P4_2/mnm | 15.97 | −0.256 | −37", "MACE-MPA-0 | PBE | P4_2/mnm | 15.65 | −0.275 | −27", "Each potential's energies are on its own scale. It relaxed the elements too, and the listed phases that were likeliest to compete: 5 compounds of other formulas. In PET-OMATPES the energy above these competing phases is −21 meV per atom, which is the height above the mixture.", "PET-MAD is left out, since it learned from calculations without spin. Given the above, the following numbers count as no result, and can be far off. PET-MAD gave a volume of 15.21 Å³ per atom, a formation energy of −0.326 eV per atom and a height of −28 meV per atom above the lowest mixture.", "In each potential, the lowest mixture is 50% CoGa₂ (structure by analogy, space group P4/mmm) and 50% CoGa₅ (structure by analogy, space group I4/mcm), by atoms.", "Relaxing the crystal took 9 steps in PET-OMATPES (from PET-OMat's result), 14 steps in PET-OMat and 15 steps in MACE-MPA-0."]}, "run_times": {"this_calculation": ["The learned potentials MACE-MPA-0, PET-MAD, PET-OMat and PET-OMATPES, relaxation in each, 10 runs: from 15 s (2 atoms) to 48 s (38 atoms) on 4 vCPUs, summing to 5.0 min."]}}